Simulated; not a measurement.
{"property": "how strain changes a hop's barrier", "host": "bixbyite Y2O3", "formula": "Y2O3", "defect": "an interstitial As", "symbol": "As_i", "method": "Plane-wave PAW DFT, in a supercell of 160 sites with one k-point away from Γ, Gaussian smearing of 0.01 eV and no symmetry, at 0 K and without vibrations, dispersion or spin–orbit coupling. The starts are the lowest form and the highest saddle of the lowest path for long-range travel that a search with elastic bands had found in r²SCAN, without strain and with an older build. r²SCAN relaxed the atoms to 0.005 eV/Å without strain, and to 0.01 at each strain of the series. The saddle, to twice those forces, came from a minimum-mode search that tested its curvature and order once but not its ends, and was mostly followed by relaxations across that mode and our own Newton steps along it. HSE06 and PBEsol each moved the atoms again, without strain. Each method has its own lattice and elastic constants, and its cutoff's middle is 570 eV in r²SCAN, 510 eV in HSE06 and 510 eV in PBEsol. Each relaxed cell was searched for lower electronic states. A strained one starts from the unstrained structure and magnetic order, so another form may come lower under strain. Dipoles come from the stress less the perfect supercell's, averaged over the defect's own symmetry. Charged formation energies have Kumagai and Oba's correction, with r²SCAN's static permittivity and its slope in the strain. Their dipoles take the band edge's own slope, in place of the program's estimated offset. A barrier is a plain difference of energies.", "known_error": "This kind missed its check against measurements. The main methods missed five measured migration volumes, all small, by 93% of their mean size on average. Only one was in a host with a gap, germanium, where r²SCAN has the right sign but over twice the size. No saddle's anisotropy was checked. A migration volume can depend on the supercell's size, mostly in oxides and Ge. In r²SCAN a larger supercell changed 13 of 77 migration volumes by over 10% and 0.5 Å³, with a median of 19% among those. Ten of them were among the 32 in oxides, and two among the five in Ge.", "definitions": "Strain and stress are positive in tension. The conventional cell's a lies along x and its b in the plane of x and y, and tensors are listed as xx, yy, zz, yz, xz and xy. The elastic dipole is minus the formation energy's slope in the strain, with the atoms' chemical potentials fixed. The relaxation volume is that energy's slope in the pressure, where 1 Å³ is 6.24 meV/GPa. It's the crystal's change of volume at a fixed number of sites. An atom's listed neighbours are only its nearest, and may leave out bonds that are over about a tenth longer. A charged defect's values depend on where its electrons go, and have the Fermi level tied to the valence band's top unless they name the conduction band. Where a strain splits either edge, dipoles and slopes take its mean. The barrier is the saddle's energy over the lowest form's, which needn't lie beside it, and leaves out the defect's formation. The migration dipole is the saddle's less the mean over the lowest form's orientations, and a positive migration volume means that pressure raises the barrier. Under biaxial strain the crystal is a film on the named plane with a free face, and under uniaxial stress a bar along the named direction with free sides, both by linear elasticity. Slopes are for the printed orientation under each equivalent plane or direction. The series takes at each sign the one that lowers the energy most, as if the defect could turn, and does so for the form and the saddle separately, so it gives the easiest copy of this hop, which needn't be enough for long-range travel. The barrier's slopes hold only while a strain splits the lowest form's orientations by less than kT.", "notes": ["This charge needn't be the stable one at a given Fermi level."], "host_crystal": {"space_group": "Ia-3", "a_b_c_Å": {"r²SCAN": [10.609, 10.609, 10.609], "HSE06": [10.587, 10.587, 10.587], "PBEsol": [10.544, 10.544, 10.544]}, "volume_per_atom_Å3": {"r²SCAN": 14.93, "HSE06": 14.83, "PBEsol": 14.65}, "bulk_modulus_GPa": {"r²SCAN": 149, "HSE06": 149, "PBEsol": 149}, "elastic_constants_in_r²SCAN_GPa": {"C11": 223, "C12": 112, "C44": 75}, "band_gap_eV": {"r²SCAN": 4.67, "HSE06": 5.69, "PBEsol": 4.12}, "gap_under_pressure_meV_per_GPa": {"r²SCAN": 27.2, "HSE06": 28.9, "PBEsol": 25.6}}, "lowest_form": {"charge": 3, "net_spin_μB": 0, "structure_in_r²SCAN": {"point_group_within_0.1_Å": "3", "in_words": "One As lies between the sites, with 3 O at 1.79 Å. One Y lies between the sites, with 3 O at 2.15 Å, 3 O at 2.52 to 2.53 Å and 1 As at 2.79 Å. A site of Y, which in the perfect crystal has 6 neighbours at a mean 2.28 Å, is empty, with 3 O at 1.84 Å and 3 O at 2.45 to 2.46 Å from its middle. The host's other largest moves are O by 0.46 Å, O by 0.46 Å and O by 0.46 Å.", "nearest_atoms_Å": ["Y -0.74 -0.74 0.74", "As 0.88 0.88 -0.88", "O 1.02 1.07 0.90", "O -0.90 1.02 -1.07", "O 1.07 -0.90 -1.02", "O 0.93 -1.65 1.75", "O -1.65 -1.75 -0.93", "O -1.75 0.93 1.65"]}, "Bader_charges_and_volumes_in_r²SCAN": "As +1.63 e and 12.1 Å³; Y +2.16 e and 13.1 Å³; the perfect host's O -1.47 e and 16.2 Å³; the perfect host's Y +2.21 e and 12.9 Å³", "elastic_dipole_eV": {"r²SCAN": [11.4, 11.4, 11.4, -3.0, -3.0, 3.0], "HSE06": [12.0, 12.0, 12.0, -3.3, -3.3, 3.3], "PBEsol": [11.4, 11.4, 11.4, -2.7, -2.7, 2.7]}, "relaxation_volume_Å3": {"r²SCAN": 12.3, "HSE06": 12.9, "PBEsol": 12.3}, "relaxation_volume_with_the_Fermi_level_at_the_conduction_band_Å3": {"r²SCAN": 25.4, "HSE06": 26.8, "PBEsol": 24.5}}, "saddle": {"charge": 3, "net_spin_μB": 0, "structure_in_r²SCAN": {"point_group_within_0.1_Å": "1", "in_words": "One As lies between the sites, with 2 O at 1.73 Å. One O has 1 As at 1.73 Å and 2 Y at 2.31 to 2.33 Å, and lies 0.74 Å from a site of O, which in the perfect crystal has 4 neighbours at a mean 2.28 Å. The host's other largest moves are Y by 0.59 Å, Y by 0.48 Å and O by 0.45 Å.", "nearest_atoms_Å": ["O 0.47 -0.07 0.72", "As -0.47 0.07 -0.72", "O 0.10 -1.37 -1.52", "Y 2.29 -0.69 -0.57", "Y -1.26 -0.34 2.26", "Y -1.49 2.54 -0.60"]}, "Bader_charges_and_volumes_in_r²SCAN": "As +1.47 e and 14.2 Å³; O -1.30 e and 13.7 Å³", "elastic_dipole_eV": {"r²SCAN": [20.1, 13.1, 19.6, -1.7, 3.8, -5.0], "HSE06": [20.2, 13.5, 20.0, -1.5, 3.9, -4.8], "PBEsol": [19.6, 12.7, 19.2, -1.2, 3.6, -4.6]}, "relaxation_volume_Å3": {"r²SCAN": 18.9, "HSE06": 19.2, "PBEsol": 18.5}, "relaxation_volume_with_the_Fermi_level_at_the_conduction_band_Å3": {"r²SCAN": 32.0, "HSE06": 33.2, "PBEsol": 30.8}}, "hop": {"largest_moves_between_its_ends": "As by (0.6, 1.7, -1.1) Å, Y by (-0.4, 0.4, 0.7) Å and O by (-0.4, 0.7, -0.4) Å", "barrier_eV": {"r²SCAN": 2.0, "HSE06": 2.11, "PBEsol": 1.83}, "migration_dipole_eV": {"r²SCAN": [8.7, 1.6, 8.2, -1.7, 3.8, -5.0], "HSE06": [8.3, 1.5, 8.1, -1.5, 3.9, -4.8], "PBEsol": [8.2, 1.3, 7.9, -1.2, 3.6, -4.6]}, "migration_volume_Å3": {"r²SCAN": 6.6, "HSE06": 6.4, "PBEsol": 6.3}, "slopes_of_the_barrier": {"meV_per_%_of_biaxial_strain": {"(0 0 1)": {"r²SCAN": -21, "HSE06": -18, "PBEsol": -15}, "(0 1 0)": {"r²SCAN": -152, "HSE06": -149, "PBEsol": -147}, "(1 0 0)": {"r²SCAN": -11, "HSE06": -16, "PBEsol": -8}}, "meV_per_%_of_strain_under_uniaxial_stress": {"[1 1 0]": {"r²SCAN": 52, "HSE06": 51, "PBEsol": 49}, "[1 -1 0]": {"r²SCAN": -68, "HSE06": -65, "PBEsol": -61}, "[1 0 -1]": {"r²SCAN": -16, "HSE06": -13, "PBEsol": -16}, "[1 0 1]": {"r²SCAN": -106, "HSE06": -107, "PBEsol": -102}, "[0 1 -1]": {"r²SCAN": -25, "HSE06": -25, "PBEsol": -18}, "[0 1 1]": {"r²SCAN": 16, "HSE06": 12, "PBEsol": 12}}}, "classical_rates_with_an_assumed_prefactor_of_1e13_per_s": {"at_400_°C": {"log10_of_hops_per_s": {"r²SCAN": -2.0, "HSE06": -2.8, "PBEsol": -0.7}, "factor_at_1_GPa_of_pressure": {"r²SCAN": 0.49, "HSE06": 0.5, "PBEsol": 0.51}, "range_of_the_methods_in_decades": 2.1}}}, "agreement_of_the_methods": "Each of the defect's volumes and slopes has 3 methods. Of the 14 that aren't close to zero, they agree on every sign, and their range is a median 8% of the largest size.", "series_in_r²SCAN": {"hydrostatic_pressure": {"volume_change_%": [-1.5, 0.0, 1.5], "pressure_GPa": [2.31, 0.0, -2.16], "lowest_form": {"mean_distance_from_As_to_its_3_nearest_O_Å": [1.791, 1.794, 1.797]}, "saddle": {"mean_distance_from_As_to_its_2_nearest_O_Å": [1.731, 1.73, 1.73]}, "barrier_eV": [2.098, 2.001, 1.913]}, "biaxial_strain_on_(0 0 1)_unless_another_is_named": {"strain_%": [-2.0, -1.0, 0.0, 1.0, 2.0], "stress_GPa": [-4.7, -2.29, 0.0, 2.16, 4.2], "volume_change_per_unit_strain": 0.99, "lowest_form": {"mean_distance_from_As_to_its_3_nearest_O_Å": [1.789, 1.792, 1.794, 1.796, 1.795]}, "saddle": {"plane": ["(1 0 0)", "(1 0 0)", null, "(0 1 0)", "(0 1 0)"], "mean_distance_from_As_to_its_2_nearest_O_Å": [1.729, 1.73, 1.73, 1.732, 1.734]}, "barrier_eV": [2.034, 2.016, 2.001, 1.856, 1.726]}, "uniaxial_stress_along_[1 1 0]_unless_another_is_named": {"strain_%": [-1.0, 0.0, 1.0], "stress_GPa": [-1.81, 0.0, 1.76], "volume_change_per_unit_strain": 0.4, "lowest_form": {"direction": ["[1 -1 0]", null, "[1 1 0]"], "mean_distance_from_As_to_its_3_nearest_O_Å": [1.793, 1.794, 1.794]}, "saddle": {"direction": ["[1 1 0]", null, "[1 0 1]"], "mean_distance_from_As_to_its_2_nearest_O_Å": [1.729, 1.73, 1.731]}, "barrier_eV": [1.986, 2.001, 1.928]}}, "run_times": ["r²SCAN relaxation and search for lower states of the perfect supercell, in the DFT code (160 atoms): 117 s on 16 vCPUs (AMD EPYC).", "r²SCAN relaxation and search for lower states, in the DFT code (161 atoms): 344 s on 16 vCPUs (AMD EPYC 9755).", "r²SCAN relaxations and searches for lower states under strain of the perfect supercell, in the DFT code, 7 runs (160 atoms): 205 to 550 s each on 16 vCPUs (AMD EPYC).", "r²SCAN relaxations and searches for lower states under strain, in the DFT code (161 atoms): 2,196 s on 16 vCPUs (AMD EPYC 9755).", "r²SCAN saddle search and search for lower states, in the DFT code (161 atoms): 698 s on 16 vCPUs (AMD EPYC).", "r²SCAN saddle searches and searches for lower states under strain, in the DFT code (161 atoms): 2,352 s on 16 vCPUs (AMD EPYC 9755).", "HSE06 relaxation and search for lower states of the perfect supercell, in the DFT code (160 atoms): 39 s on one H200.", "HSE06 relaxation and search for lower states, in the DFT code (161 atoms): 41 s on one H100.", "HSE06 saddle search and search for lower states, in the DFT code (161 atoms): 63 s on one H100.", "PBEsol relaxation and search for lower states of the perfect supercell, in the DFT code (160 atoms): 136 s on 8 vCPUs (AMD EPYC).", "PBEsol relaxation and search for lower states, in the DFT code (161 atoms): 217 s on 8 vCPUs (AMD EPYC 9755).", "PBEsol saddle search and search for lower states, in the DFT code (161 atoms): 246 s on 8 vCPUs (AMD EPYC 9755)."]}